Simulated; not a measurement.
{"formula": "Ba3Au", "space_group": "Pnma", "property": "magnetic moments under pressure", "method": {"name": "r²SCAN, from cells of slightly less and more volume with the shape and atoms relaxed, at 0 K", "program": "dft", "known_error": "In our tests of r²SCAN on three strongly magnetic metals, the net moment's fall with pressure was within 12% of the measured one in two of them, but three times too small in YFe₂, and in 29 crystals whose d ln m/d ln V was 1 or more, another meta-GGA found no magnetic order in half, and typically differed by a factor of two in the rest."}, "notes": ["The values leave out spin–orbit coupling.", "The remaining notes are on the crystal's structure and ground state.", "r²SCAN can give a metal moments that are too large, or that the real one lacks, and can choose the wrong order."], "caution": "Some of these results are doubtful; see the notes after them.", "structure": {"cell": {"a": 8.429, "b": 11.959, "c": 7.693}, "sites": [["Ba", "4c", 0.0352, 0.25, 0.1626], ["Ba", "8d", 0.1573, 0.0746, 0.6881], ["Au", "4c", 0.3712, 0.25, 0.9369]], "relaxed_in": "r²SCAN", "starting_structure": "a calculated one from the Alexandria database"}, "values": {"log_moment_slope_with_log_volume": 0.16, "hydrostatic_bulk_modulus_GPa": 12.0}, "ground_state": {"method": "r²SCAN", "program": "dft", "energy_above_hull_meV_per_atom": 8, "magnetic_order": "ferromagnetic", "kind_of_order_is_decided_in_this_method": false}, "notes_on_the_results": {"notes": ["With 2% less and more volume (steps of 0.02 in ln V), and the shape and atoms relaxed, in the same magnetic order, the pressure changes by +0.25 and −0.23 GPa, which is a bulk modulus of 12.0 GPa. Each 1% of volume changes a by 0.18%, b by 0.57% and c by 0.25%.", "The integral of the spin density's size, which is 0.39 μB per atom, changes by −0.58% when squeezed and by +0.07% when stretched, so d ln m/d ln V is 0.16. The net moment changes by −0.018 and +0.011 μB per formula unit.", "In this method a strain lowers the structure's energy, so it is mechanically unstable, and these results are for it with its symmetry kept.", "The remaining notes are on the crystal's structure and ground state.", "The crystal lies 8 meV per atom above another structure of this formula, one from our own calculations in space group P6_322."]}, "run_times": {"this_property": ["r²SCAN relaxation in a fixed cell, 6 runs (16 atoms, 120 k-points, spin-polarised): from 2.1 min (1 step) to 4.4 min (3 steps) on 16 vCPUs (Intel Xeon), summing to 21 min."]}}